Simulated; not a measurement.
{"material": "YPd2Ge", "space_group": "Pnma (62)", "method": "Plane-wave PAW DFT in our DFT code, on a perfect, fully ordered crystal, which may really be disordered, or stable only at another pressure or temperature. The main method, r²SCAN, relaxed it at 0 K within its space group, and searched its primitive cell for a lower electronic or magnetic state. Its Fermi surface is in r²SCAN, PBEsol, LAK (the meta-GGA of Lebeda, Aschebrock and Kümmel), HSE06 and r²SCAN with spin–orbit coupling, all from that structure and any moments, with no further search. Spin–orbit coupling is left out unless it's named. The interpolated bands were cut into sheets at a row of energies, for a thermal mean at 295 K, and Chambers's formula was summed over the electrons' semiclassical orbits on them, without magnetic breakdown. Except in any section on phonons, the scattering isn't calculated. Every state is assumed to have either the same mean free path λ or the same relaxation time, whose size then cancels from the weak-field Hall coefficient. In r²SCAN with spin–orbit coupling the sheets are the program's coarser ones, since the run with the usual ones failed. The Hall tensors for assumed scattering in r²SCAN with spin–orbit coupling, at 295 K, and any bands' parts of them, come instead from further runs, in which our own code summed the weak-field limit of Chambers's formula over the sheets' triangles, with no orbits. Those sheets were cut at the usual accuracy, though in r²SCAN with spin–orbit coupling without the program's optional refinement.", "definitions": "The Hall tensor R is that of E = (R B) × J, and is negative for electrons. Its mean is a third of its trace. The Hall density is 1/|eR|, from that mean, and counts the carriers only for a single round pocket. ρλ is the resistivity times an equal path, and its mean is that of the mean conductivity. The Hall mobility is the size of the mean R over the mean resistivity, so in an anisotropic metal it mixes directions. It's left out where the anisotropy is extreme, or puts it above the mobility for every choice of axes. The ballistic conductance is per area of the named plane. x lies along a, y in the plane of a and b, and z at right angles to both.", "tests": "Our tests, as shares of a Hall tensor's largest component (or of 0.5e-10 m³/C, if that is more), for assumed scattering: in the main method, finer meshes and sheets moved about 4,000 metals' tensors at 0 K by a median 0.3%, about one in 100 by over 10%, and the worst by 56%. Our own sum over the triangles stands in for the orbits where the usual sheets failed, where ρλ differs over tenfold between directions, or where the tensors at 0 and 295 K lie very far apart. In PBEsol, VASP with BoltzTraP2 repeated 131 cells of up to 8 atoms within a median 2.5% for equal paths and 5% for equal times, though a tenth were over about 20% off, and the worst 73%. The finer settings moved the mean transverse magnetoresistance at 100 T nm by a median 0.3% of itself and up to 20%, where it's over 0.001%. HSE06's k-mesh is twice as coarse as the others', and neither it nor the phonons' meshes were tested.", "lab_check": "Our Hall coefficients missed their lab check, which was fixed beforehand for equal paths. In 15 nonmagnetic compounds at room temperature, two of them silicides and none an aluminide, the main method's differed from the measured ones by a median 59%, with one sign wrong, and 5 of 14 elements' signs were wrong too. For equal times the compounds' differed by 57%, with no sign wrong. With the phonons' own scattering they differed by 39%, with no sign wrong, in the 14 that gave a value. Most of the measurements are of films or were read off figures, and three doubtful ones were left out. Other studies of three of our worst misses, which we looked for only afterwards, differ from those used by up to tenfold and lie nearer to ours, so these figures may overstate our errors up to twofold.", "series": ["Crystals in Pnma with 8 Pd, 4 Y and 4 X in the primitive cell: Hall coefficients"], "doubts": ["Some of these results are doubtful; see the notes after them."], "with_the_phonons'_scattering": "Its phonons weren't calculated, so its stability is unchecked too.", "Hall_coefficient_at_295_K_for_assumed_scattering_1e-10_m3_C": {"r²SCAN": {"equal_mean_free_paths": {"field along a": -1.8, "field along b": 3.29, "field along c": -11.6, "mean": -3.37}, "equal_relaxation_times": {"field along a": -12.4, "field along b": 3.01, "field along c": -9.48, "mean": -6.29}}, "PBEsol": {"equal_mean_free_paths": {"field along a": -1.77, "field along b": 1.93, "field along c": -10.8, "mean": -3.54}, "equal_relaxation_times": {"field along a": -12.0, "field along b": 0.16, "field along c": -8.95, "mean": -6.92}}, "LAK": {"equal_mean_free_paths": {"field along a": -1.83, "field along b": 5.15, "field along c": -10.6, "mean": -2.42}, "equal_relaxation_times": {"field along a": -12.4, "field along b": 5.71, "field along c": -8.81, "mean": -5.18}}, "HSE06": {"equal_mean_free_paths": {"field along a": -3.22, "field along b": 4.03, "field along c": -12.7, "mean": -3.95}, "equal_relaxation_times": {"field along a": -14.3, "field along b": 2.68, "field along c": -9.8, "mean": -7.13}}, "r²SCAN with spin–orbit coupling": {"equal_mean_free_paths": {"field along a": -1.93, "field along b": 3.62, "field along c": -12.2, "mean": -3.51}, "equal_relaxation_times": {"field along a": -12.7, "field along b": 3.54, "field along c": -9.75, "mean": -6.29}}}, "its_mean_for_equal_paths": {"sign": "All 5 methods with a value have it negative, though they share that assumption.", "range_across_methods_1e-10_m3_C": 1.53, "as_percent_of_their_mean_size": 46.0}, "from_that_mean": {"r²SCAN": {"sign": "as of electrons", "Hall_density_1e22_per_cm3": 1.85, "Hall_density_per_atom": 0.337, "Hall_mobility_for_each_nm_of_path_cm2_V_s": 1.05}, "PBEsol": {"sign": "as of electrons", "Hall_density_1e22_per_cm3": 1.76, "Hall_density_per_atom": 0.321, "Hall_mobility_for_each_nm_of_path_cm2_V_s": 1.13}, "LAK": {"sign": "as of electrons", "Hall_density_1e22_per_cm3": 2.58, "Hall_density_per_atom": 0.469, "Hall_mobility_for_each_nm_of_path_cm2_V_s": 0.75}, "HSE06": {"sign": "as of electrons", "Hall_density_1e22_per_cm3": 1.58, "Hall_density_per_atom": 0.288, "Hall_mobility_for_each_nm_of_path_cm2_V_s": 1.13}, "r²SCAN with spin–orbit coupling": {"sign": "as of electrons", "Hall_density_1e22_per_cm3": 1.78, "Hall_density_per_atom": 0.323, "Hall_mobility_for_each_nm_of_path_cm2_V_s": 1.07}}, "by_band_in_r²SCAN_for_equal_paths": {"about": "The bands near the Fermi level, upwards in energy, but for those with next to no part. Two that a screw axis sticks together on a face of the zone count as one.", "bands": [{"percent_of_the_conductivity": 46.2, "part_of_the_mean_Hall_coefficient_1e-10_m3_C": 10.1}, {"percent_of_the_conductivity": 53.8, "part_of_the_mean_Hall_coefficient_1e-10_m3_C": -13.5}]}, "magnetoresistance": {"about": "The rise of the resistivity in a field, in % and to no finer than 0.001, for equal paths. It depends only on the field times the path. A mean is over fields and currents along x, y and z. These values have no lab check.", "transverse_mean": {"r²SCAN": {"100 T nm": 2.3, "1000 T nm": 65.0}, "PBEsol": {"100 T nm": 2.3, "1000 T nm": 65.0}, "LAK": {"100 T nm": 2.3, "1000 T nm": 66.0}, "HSE06": {"100 T nm": 2.4, "1000 T nm": 71.0}, "r²SCAN with spin–orbit coupling": {"100 T nm": 3.7, "1000 T nm": 79.0}}, "longitudinal_mean": {"r²SCAN": {"100 T nm": 0.87, "1000 T nm": 16.0}, "PBEsol": {"100 T nm": 0.91, "1000 T nm": 16.0}, "LAK": {"100 T nm": 0.88, "1000 T nm": 16.0}, "HSE06": {"100 T nm": 0.84, "1000 T nm": 14.0}, "r²SCAN with spin–orbit coupling": {"100 T nm": 0.83, "1000 T nm": 12.0}}, "in_r²SCAN_at_100_T_nm": {"field along x": {"current along x": 0.78, "current along y": 1.7, "current along z": 2.4}, "field along y": {"current along x": 1.2, "current along y": 0.75, "current along z": 2.2}, "field along z": {"current along x": 3.0, "current along y": 3.0, "current along z": 1.1}}}, "Fermi_surface": {"r²SCAN": {"rho_lambda_1e-16_ohm_m2": {"along a": 34.7, "along b": 22.8, "along c": 48.8, "mean": 32.2}, "mean_speed_1e5_m_s": 3.64, "ballistic_conductance_1e15_S_m2": {"(001)": 0.179, "(100)": 0.225, "(010)": 0.297, "(110)": 0.252, "(101)": 0.2, "(011)": 0.228, "(111)": 0.223}}, "PBEsol": {"rho_lambda_1e-16_ohm_m2": {"along a": 33.7, "along b": 22.4, "along c": 47.3, "mean": 31.4}, "mean_speed_1e5_m_s": 3.42, "ballistic_conductance_1e15_S_m2": {"(001)": 0.185, "(100)": 0.23, "(010)": 0.304, "(110)": 0.259, "(101)": 0.207, "(011)": 0.232, "(111)": 0.229}}, "LAK": {"rho_lambda_1e-16_ohm_m2": {"along a": 34.4, "along b": 22.1, "along c": 53.9, "mean": 32.3}, "mean_speed_1e5_m_s": 3.62, "ballistic_conductance_1e15_S_m2": {"(001)": 0.165, "(100)": 0.225, "(010)": 0.302, "(110)": 0.254, "(101)": 0.195, "(011)": 0.226, "(111)": 0.221}}, "HSE06": {"rho_lambda_1e-16_ohm_m2": {"along a": 40.2, "along b": 23.4, "along c": 54.5, "mean": 34.9}, "mean_speed_1e5_m_s": 4.45, "ballistic_conductance_1e15_S_m2": {"(001)": 0.157, "(100)": 0.196, "(010)": 0.285, "(110)": 0.235, "(101)": 0.182, "(011)": 0.214, "(111)": 0.207}}, "r²SCAN with spin–orbit coupling": {"rho_lambda_1e-16_ohm_m2": {"along a": 35.3, "along b": 23.4, "along c": 49.1, "mean": 32.8}, "mean_speed_1e5_m_s": 3.57, "ballistic_conductance_1e15_S_m2": {"(001)": 0.177, "(100)": 0.219, "(010)": 0.29, "(110)": 0.247, "(101)": 0.198, "(011)": 0.223, "(111)": 0.219}}}, "at_0_K": {"Hall_coefficient_1e-10_m3_C": {"r²SCAN": {"equal_mean_free_paths": {"field along a": -2.37, "field along b": 4.36, "field along c": -13.1, "mean": -3.7}, "equal_relaxation_times": {"field along a": -12.7, "field along b": 3.65, "field along c": -10.2, "mean": -6.4}}}, "largest_change_of_a_component_with_finer_meshes_and_sheets_in_r²SCAN": {"equal_mean_free_paths": {"1e-10_m3_C": 0.025, "percent_of_the_largest_component": 0.2}, "equal_relaxation_times": {"1e-10_m3_C": 0.026, "percent_of_the_largest_component": 0.2}}}, "copper_calculated_likewise": {"Hall_coefficient_at_295_K_1e-10_m3_C": {"with_the_phonons'_scattering": {"r²SCAN": -0.399, "PBEsol": -0.389, "RPBE": -0.477}, "equal_mean_free_paths": {"r²SCAN": -0.357, "PBEsol": -0.358, "LAK": -0.35, "HSE06": -0.375}, "equal_relaxation_times": {"r²SCAN": -0.452, "PBEsol": -0.453, "LAK": -0.444, "HSE06": -0.472}}, "transverse_magnetoresistance_at_100_T_nm_percent": {"r²SCAN": 0.027, "PBEsol": 0.027, "LAK": 0.027, "HSE06": 0.028}}, "structure_in_r²SCAN": {"conventional_cell": {"lengths_A": [7.4001, 7.0653, 5.5735], "angles_deg": [90.0, 90.0, 90.0]}, "primitive_vectors_A": [[7.4001, 0.0, 0.0], [0.0, 7.0653, 0.0], [0.0, 0.0, 5.5735]], "fractional_sites": [["Y", 0.0299, 0.25, 0.1458], ["Y", 0.4701, 0.75, 0.6458], ["Y", 0.9701, 0.75, 0.8542], ["Y", 0.5299, 0.25, 0.3542], ["Pd", 0.1808, 0.0518, 0.5882], ["Pd", 0.3192, 0.9482, 0.0882], ["Pd", 0.8192, 0.5518, 0.4118], ["Pd", 0.6808, 0.4482, 0.9118], ["Pd", 0.8192, 0.9482, 0.4118], ["Pd", 0.6808, 0.0518, 0.9118], ["Pd", 0.1808, 0.4482, 0.5882], ["Pd", 0.3192, 0.5518, 0.0882], ["Ge", 0.3792, 0.25, 0.8549], ["Ge", 0.1208, 0.75, 0.3549], ["Ge", 0.6208, 0.75, 0.1451], ["Ge", 0.8792, 0.25, 0.6451]]}, "notes_on_the_results": {"doubts": ["In r²SCAN its bands' parts of the mean Hall coefficient for equal paths nearly cancel, so unequal scattering could change even its sign.", "In r²SCAN its ρλ differs 2.1-fold between directions, so a polycrystal's Hall coefficient can lie far from this mean."]}, "run_times": ["r²SCAN relaxation of the crystal, with a search for lower electronic states, in our DFT code (16 atoms): 237 s on 32 vCPUs (Intel Xeon).", "r²SCAN Fermi sheets at 295 K, with their orbits in a magnetic field, in our DFT code (16 atoms): 507 s on 16 vCPUs (AMD EPYC).", "r²SCAN Fermi sheets at 0 K, with their orbits in a magnetic field, in our DFT code, 2 runs (16 atoms): 76 to 85 s each on 16 vCPUs (AMD EPYC, Intel Xeon).", "PBEsol Fermi sheets at 295 K, with their orbits in a magnetic field, in our DFT code (16 atoms): 254 s on 16 vCPUs (AMD EPYC).", "LAK Fermi sheets at 295 K, with their orbits in a magnetic field, in our DFT code (16 atoms): 230 s on 16 vCPUs (Intel Xeon).", "HSE06 Fermi sheets at 295 K, with their orbits in a magnetic field, in our DFT code (16 atoms): 509 s on 16 vCPUs (AMD EPYC).", "r²SCAN with spin–orbit coupling Fermi sheets at 295 K, with their orbits in a magnetic field, in our DFT code, in which at least one calculation stopped for want of memory: 413 s on 16 vCPUs (Intel Xeon).", "r²SCAN with spin–orbit coupling Fermi sheets at 295 K, with their orbits in a magnetic field, in our DFT code (16 atoms): 120 s on 16 vCPUs (AMD EPYC).", "r²SCAN with spin–orbit coupling Fermi sheets at 295 K, for the sum over their triangles, in our DFT code (16 atoms): 342 s on 16 vCPUs (AMD EPYC)."]}